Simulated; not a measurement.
{"formula": "ZnInGaO4", "space_group": "R3m", "property": "a dopant's or impurity's charge states, levels and formation energy", "of": {"defect": "interstitial Pt"}, "series": ["Guests between the atoms in ZnInGaO4 (R3m)", "Pt between the atoms in different crystals"], "results": {"r²SCAN": {"method": {"name": "r²SCAN supercell at one k-point, searched from several starting structures in PBEsol, corrected for its size, and set against HSE06's band edges, with the energies of the states that are stable or nearly so from a larger supercell of 175 atoms", "program": "VASP 6.6.1 for the supercells and the alignment of the band edges, and our DFT code for the host's permittivities, gap in HSE06 and competing phases, with our own scripts for the search, the relaxations and the size correction", "known_error": "As it's run here, against 10 measured levels of interstitials (all in Si or Ge), this method was 0.08 eV off on average, or 7% of the gap (18% at worst), where guessing mid-gap is 27% off. Any that it didn't find in the gap (2) count as at its edge. That passed our mark. As it's run here, against 33 measured levels of 4d and 5d metals on a site (21 in Si or Ge), this method was 0.18 eV off on average, or 14% of the gap (35% at worst), and mostly too high, where guessing mid-gap is 26% off. Any that it didn't find in the gap (5) count as at its edge. That passed our mark. The tests of the method as it's run here weren't blind: the calculation, and our rules for which values count, were refined after results on those cases had been seen, though nothing was fitted to them. Formation energies were checked only for 8 interstitial 3d metals in Si, and were 0.43 eV (16%) from measured ones on average, and mostly too low.", "formation_energies": "They are VASP's, all lowered by 0.32 eV, which is our DFT code's difference from it on single points at a charge of +2, each with its own elements. That is because VASP's PAW files here are lighter. At a charge of 0 the shifted energy still lies about 0.15 eV below our DFT code's. The codes' difference can change with the guest's valence and bonds, so at another charge most of that shift may not apply."}, "values": {"host_band_gap_in_HSE06_eV": 3.03, "stable_charges": [4, 2, 0], "further_charges_may_be_stable": true, "transition_levels": [{"charges": "+4/+2", "above_valence_band_eV": 1.04, "below_conduction_band_eV": 1.98}, {"charges": "+2/0", "above_valence_band_eV": 2.15, "below_conduction_band_eV": 0.88}], "formation_energy_with_fermi_level_at_valence_band_top_eV": {"+4": -2.18, "+3": -0.91, "+2": -0.09, "+1": 2.3, "0": 4.21}, "formation_energy_with_fermi_level_in_mid_gap_eV": 2.94, "growth_for_these_energies": {"favours_the_defect": "most", "chemical_potentials_from_elements_at_0_K_eV": {"Pt": 0.0}, "in_equilibrium_with": ["elemental Pt"]}, "capture_of_a_carrier": {"charge_before": 4, "captures": "electron", "zero_phonon_line_eV": 1.76, "relaxation_energy_eV": null, "mean_phonon_energy_meV": null, "huang_rhys_factor": null, "classical_barrier_to_nonradiative_capture_eV": null, "emission_peak_if_radiative_eV": null, "emission_width_at_300_K_eV": null}}, "bader_charges": {"method": "Bader's partition of r²SCAN's density in our DFT code, on VASP's structures and spins, in units of e. They are usually much smaller than formal charges.", "by_the_cell's_charge": {"+4": {"guest": 1.4, "nearest_neighbours": [{"element": "Zn", "count": 3, "mean_charge": 1.32, "in_the_perfect_crystal": 1.32}, {"element": "O", "count": 6, "mean_charge": -1.14, "in_the_perfect_crystal": -1.3}]}, "+2": {"guest": 0.73, "nearest_neighbours": [{"element": "O", "count": 4, "mean_charge": -1.16, "in_the_perfect_crystal": -1.3}]}, "0": {"guest": -0.07, "nearest_neighbours": [{"element": "Zn", "count": 1, "mean_charge": 1.21, "in_the_perfect_crystal": 1.32}, {"element": "O", "count": 2, "mean_charge": -1.19, "in_the_perfect_crystal": -1.3}]}}}, "second_code": {"method": "Our DFT code repeated the stable states in r²SCAN as single points on VASP's structures and spins, with its own PAW files and its own energies of the elements. It then searched each for a lower electronic state, with the spin free and the atoms held. The structures, the band edges, any change in a larger supercell and any hydrogen-like estimate are taken from the first calculation, so those aren't checked.", "levels_above_valence_band": {"(+4/+2)": {"VASP_eV": 1.04, "dft_eV": 1.07, "difference_as_percent_of_the_gap": 1.0}, "(+2/0)": {"VASP_eV": 2.15, "dft_eV": 2.23, "difference_as_percent_of_the_gap": 2.5}}, "formation_energy_from_the_elements_in_mid_gap": {"VASP_eV": 3.26, "dft_eV": 2.94, "difference_as_percent": -9.9}, "search_by_charge": {"+4": "It found no state more than 0.05 eV lower.", "+2": "It found no state more than 0.05 eV lower.", "0": "It found no state more than 0.05 eV lower."}}, "g0w0": {"method": "Our DFT code ran G₀W₀ from r²SCAN, without spin–orbit coupling, on the host's own cell, with a k-mesh of 9×9×3, and on the defect's closed shells, with the supercell's 63 sites and one k-point. A closed shell's quasiparticle gives the level with the atoms held, and our own code corrects that for the cell's size, taking its charge as a point. VASP's energy of the relaxation that follows is added where an electron leaves, and subtracted where one arrives. A level that takes several electrons at once is the mean of its steps. These levels weren't converged in the cell's size or checked against measurements, and a d or f level can depend strongly on the functional from which G₀W₀ starts.", "host's_gap_eV": 3.63, "levels": {"(+4/+2)": {"r²SCAN's_level_as_percent_of_HSE06's_gap": 34, "G₀W₀'s_level_above_its_valence_band_eV": 1.12, "as_percent_of_its_gap": 31, "steps": [{"from_charge": 4, "to_charge": 3, "G₀W₀'s_level_with_the_atoms_held_eV": 2.58, "r²SCAN's_relaxation_energy_eV": 1.61, "change_in_a_larger_supercell_eV": 0.53, "doubt": "With the atoms held in the first supercell, the carrier may be mixed with its band, so this relaxation energy isn't settled, and the level is less sure. The guest has a host atom's site at a charge of +3 but not at +4, so this relaxation energy includes that rearrangement."}, {"from_charge": 2, "to_charge": 3, "G₀W₀'s_level_with_the_atoms_held_eV": -0.04, "r²SCAN's_relaxation_energy_eV": 0.77, "doubt": "Relaxed from its copy nearest the initial structure, the final state lies 0.08 eV higher in this supercell, so the relaxation energy is unsure by at least that difference. The guest has a host atom's site at a charge of +3 but not at +2, so this relaxation energy includes that rearrangement.", "change_in_a_larger_supercell_eV": 0.02}]}}}}, "HSE06": {"method": {"name": "HSE06 supercell at one k-point, with the atoms relaxed from where r²SCAN left them after a search in PBEsol, and corrected for its size, with r²SCAN's changes of energy in a larger supercell of 175 atoms", "program": "Our DFT code, after the semilocal runs in VASP 6.6.1, with our own scripts for the search, the relaxations and the size correction", "known_error": "As it's run here, against 9 measured levels of interstitials (all in Si or Ge), this method was 0.13 eV off on average, or 12% of the gap (28% at worst), where guessing mid-gap is 26% off. Any that it didn't find in the gap (2) count as at its edge. That missed our pass mark, since it lacked over a fifth of the levels. It gave no value for 1 more. As it's run here, against 33 measured levels of 4d and 5d metals on a site (21 in Si or Ge), this method was 0.12 eV off on average, or 10% of the gap (32% at worst), and mostly too high, where guessing mid-gap is 26% off. Any that it didn't find in the gap (6) count as at its edge. That passed our mark. The tests of the method as it's run here weren't blind: the calculation, and our rules for which values count, were refined after results on those cases had been seen, though nothing was fitted to them."}, "values": {"host_band_gap_eV": 3.06, "stable_charges": [4, 2, 0], "further_charges_may_be_stable": true, "transition_levels": [{"charges": "+4/+2", "above_valence_band_eV": 0.92, "below_conduction_band_eV": 2.14}, {"charges": "+2/0", "above_valence_band_eV": 2.41, "below_conduction_band_eV": 0.64}]}}, "DD-RSH-CAM": {"method": {"name": "DD-RSH-CAM supercell at one k-point, with the atoms relaxed from where r²SCAN left them after a search in PBEsol, and corrected for its size, with r²SCAN's changes of energy in a larger supercell of 175 atoms", "program": "Our DFT code, after the semilocal runs in VASP 6.6.1, with our own scripts for the search, the relaxations and the size correction", "known_error": "As it's run here, against 9 measured levels of interstitials (all in Si or Ge), this method was 0.23 eV off on average, or 20% of the gap (54% at worst), and mostly too high, where guessing mid-gap is 26% off. Any that it didn't find in the gap (2) count as at its edge. That missed our pass mark, since it lacked over a fifth of the levels. It gave no value for 1 more. As it's run here, against 31 measured levels of 4d and 5d metals on a site (21 in Si or Ge), this method was 0.17 eV off on average, or 13% of the gap (32% at worst), and mostly too high, where guessing mid-gap is 25% off. Any that it didn't find in the gap (6) count as at its edge. That passed our mark. It gave no value for 2 more. The tests of the method as it's run here weren't blind: the calculation, and our rules for which values count, were refined after results on those cases had been seen, though nothing was fitted to them."}, "values": {"host_band_gap_eV": 4.49, "stable_charges": [4, 2, 0], "further_charges_may_be_stable": true, "transition_levels": [{"charges": "+4/+2", "above_valence_band_eV": 1.81, "below_conduction_band_eV": 2.67}, {"charges": "+2/0", "above_valence_band_eV": 3.62, "below_conduction_band_eV": 0.87}]}}}, "agreement": "The functionals r²SCAN, HSE06 and DD-RSH-CAM agree that this defect can turn positive (a donor level), and that it is stable at a charge of +4, +2 and 0. A level counts here however deep it is, and needn't dope the crystal. Further charges may be stable in each. Of the levels that can be compared, (+4/+2) differs most: r²SCAN, HSE06 and DD-RSH-CAM put it 34%, 30% and 40% of the way up their gaps, and differ by 10% of the gap. These results aren't independent: the hybrids start from r²SCAN's structures and spins, or from each other's, and try no other charge, and r²SCAN takes HSE06's band edges.", "formation_energy_from_the_elements_in_mid_gap": {"about": "The guest comes from its element at 0 K, and any atom that it replaces returns to its own, so no compound limits their chemical potentials. The Fermi level is in the middle of HSE06's gap, and each method has its own lowest charge there. The elements have r²SCAN's structures and magnetic orders in each method, but for weak moments and moves worth under 0.05 eV, and any change that r²SCAN found in a larger supercell is added in each. Unless it's noted otherwise, the r²SCAN and rev-vdW-DF2 values are VASP's, shifted by our DFT code's difference from it on single points in r²SCAN. The HSE06 value comes from the same code and supercells as its levels, with no dispersion forces. The rev-vdW-DF2 value comes from single points in VASP on r²SCAN's structures and spins, at each charge within 0.5 eV of the lowest in r²SCAN. HSE06's and rev-vdW-DF2's formation energies haven't been checked against measurements. HSE06's value rests on elemental Pt, and a hybrid is poorly suited to a metal with partly filled d bands. The shift of VASP's values is 0.32 eV downwards.", "r²SCAN": {"program": "VASP, shifted towards our DFT code", "charge": 2, "energy_eV": 2.94}, "HSE06": {"program": "our DFT code", "charge": 2, "energy_eV": 2.71, "by_charge_with_fermi_level_at_valence_band_top_eV": {"+4": -2.19, "+2": -0.35, "0": 4.48}}, "rev-vdW-DF2": {"program": "VASP, shifted towards our DFT code", "charge": 2, "energy_eV": 3.15}, "agreement": {"on_the_sign": "they agree", "spread_eV": 0.44, "spread_as_percent_of_the_mean_size": 15}}, "explaining_quantities": {"about": "These are for the first supercell, and the charges that came out stable, except those whose energy is only an estimate. Each functional relaxes from the last one's structure, and stops once it's predicted to gain under 8 meV more (16 in r²SCAN, after its first step), so distances may be a few hundredths of an Å off its own minimum, or still the last one's. One k-point can split bonds that should be equal, by as much as 6% for a soft centre in a narrow gap, and so a splitting of that size doesn't show a real distortion. A guest's move off its site may be false too. Orbitals are Kohn–Sham ones at the supercell's one k-point, which misses the band edges, and count from that functional's own valence-band top with no correction for the cell's charge, so they aren't transition levels. The nearest atoms needn't all be bonded.", "host_band_edges_on_r²SCAN's_structure_with_the_mean_potentials_aligned": {"r²SCAN": {"valence_band_top_eV": 0.0, "conduction_band_bottom_eV": 1.76}, "HSE06": {"valence_band_top_eV": -0.96, "conduction_band_bottom_eV": 2.07}}, "host_static_permittivity_in_r²SCAN_principal_values": [9.4, 9.4, 13.0], "r²SCAN": {"moments_and_shares": "within VASP's atomic spheres", "by_charge": {"+4": {"nearest_atoms_Å": {"O": [2.04, 2.04, 2.04, 2.11, 2.11, 2.11], "Zn": [2.47, 2.47, 2.48]}, "largest_move_of_a_host_atom_Å": 0.44, "the_cell's_moment_μB": 0, "highest_filled_orbital": {"eV": -0.3, "percent_on_the_guest": 4}, "lowest_empty_orbital": {"eV": 2.01, "percent_on_the_guest": 49}}, "+2": {"nearest_atoms_Å": {"O": [2.01, 2.01, 2.03, 2.16], "In": [2.48]}, "largest_move_of_a_host_atom_Å": 0.75, "the_cell's_moment_μB": 0, "highest_filled_orbital": {"eV": 0.4, "percent_on_the_guest": 49}, "lowest_empty_orbital": {"eV": 2.62, "percent_on_the_guest": 9}}, "0": {"nearest_atoms_Å": {"O": [1.98, 2.03], "Zn": [2.34, 2.57]}, "largest_move_of_a_host_atom_Å": 1.09, "the_cell's_moment_μB": 0, "highest_filled_orbital": {"eV": 1.25, "percent_on_the_guest": 64}, "lowest_empty_orbital": {"eV": 2.87, "percent_on_the_guest": 8}}}}, "HSE06": {"moments_and_shares": "Hirshfeld's and Voronoi's, in our DFT code", "by_charge": {"+4": {"nearest_atoms_Å": {"O": [2.0, 2.01, 2.01, 2.09, 2.09, 2.09], "Zn": [2.47, 2.47, 2.47]}, "largest_move_of_a_host_atom_Å": 0.43, "the_cell's_moment_μB": 0, "highest_filled_orbital": {"eV": -0.23, "percent_on_the_guest": 12}, "lowest_empty_orbital": {"eV": 3.67, "percent_on_the_guest": 23}}, "+2": {"nearest_atoms_Å": {"O": [2.0, 2.0, 2.02, 2.1], "In": [2.46]}, "largest_move_of_a_host_atom_Å": 0.77, "the_cell's_moment_μB": 0, "highest_filled_orbital": {"eV": 0.6, "percent_on_the_guest": 45}, "lowest_empty_orbital": {"eV": 4.0, "percent_on_the_guest": 4}}, "0": {"nearest_atoms_Å": {"O": [1.97, 2.0], "Zn": [2.34], "In": [2.58]}, "largest_move_of_a_host_atom_Å": 1.09, "the_cell's_moment_μB": 0, "highest_filled_orbital": {"eV": 1.46, "percent_on_the_guest": 57}, "lowest_empty_orbital": {"eV": 4.17, "percent_on_the_guest": 5}}}}, "DD-RSH-CAM": {"moments_and_shares": "Hirshfeld's and Voronoi's, in our DFT code", "by_charge": {"+4": {"nearest_atoms_Å": {"O": [1.98, 1.99, 1.99, 2.08, 2.08, 2.08], "Zn": [2.46, 2.46, 2.46]}, "largest_move_of_a_host_atom_Å": 0.43, "the_cell's_moment_μB": 0, "highest_filled_orbital": {"eV": -0.12, "percent_on_the_guest": 11}, "lowest_empty_orbital": {"eV": 5.21, "percent_on_the_guest": 5}}, "+2": {"nearest_atoms_Å": {"O": [1.98, 1.98, 2.0, 2.08], "In": [2.47]}, "largest_move_of_a_host_atom_Å": 0.77, "the_cell's_moment_μB": 0, "highest_filled_orbital": {"eV": 0.77, "percent_on_the_guest": 45}, "lowest_empty_orbital": {"eV": 5.5, "percent_on_the_guest": 3}}, "0": {"nearest_atoms_Å": {"O": [1.97, 1.99], "Zn": [2.33], "In": [2.59]}, "largest_move_of_a_host_atom_Å": 1.07, "the_cell's_moment_μB": 0, "highest_filled_orbital": {"eV": 1.9, "percent_on_the_guest": 50}, "lowest_empty_orbital": {"eV": 5.66, "percent_on_the_guest": 4}}}}}, "structure": {"host": {"relaxed_in": "r²SCAN", "relaxed_by": "our DFT code", "cell": {"a": 3.311, "c": 25.765}, "sites": [["Zn", "3a", 0, 0, 0], ["In", "3a", 0, 0, 0.2157], ["Ga", "3a", 0, 0, 0.4317], ["O", "3a", 0, 0, 0.0977], ["O", "3a", 0, 0, 0.3553], ["O", "3a", 0, 0, 0.5074], ["O", "3a", 0, 0, 0.9235]], "starting_structure": "a calculated one from the Materials Project"}, "defect_in_r²SCAN": {"supercell_vectors_Å": [[-4.966, -8.601, 0.0], [4.966, -8.601, 0.0], [-1.655, -4.779, 8.588]], "the_16_nearest_atoms_from_the_guest_by_charge_Å": {"+4": [["O", 1.49, -0.86, -1.1], ["O", 0.0, 1.71, -1.12], ["O", -1.48, -0.86, -1.12], ["O", 1.53, 0.88, 1.15], ["O", 0.0, -1.76, 1.15], ["O", -1.54, 0.89, 1.13], ["Zn", -0.03, 2.29, 0.92], ["Zn", -1.99, -1.14, 0.93], ["Zn", 2.0, -1.13, 0.93], ["In", 0.0, -1.97, -2.44], ["In", 1.71, 0.98, -2.45], ["In", -1.69, 0.97, -2.48], ["O", 0.06, -0.04, -3.39], ["O", -0.01, 1.93, 3.12], ["O", -1.68, -0.97, 3.11], ["O", 1.67, -0.96, 3.16]], "+2": [["O", -0.91, -1.79, -0.07], ["O", 1.1, 1.68, -0.07], ["O", -0.8, 0.47, 1.8], ["O", 0.63, -0.36, -2.03], ["In", -1.27, 0.73, -2.0], ["Zn", -0.91, -1.61, 1.91], ["Zn", 0.94, 1.6, 1.91], ["O", 2.45, -1.41, -0.29], ["In", 0.79, -2.42, -1.42], ["In", 2.5, 0.53, -1.41], ["O", -2.62, 1.52, -0.42], ["Zn", 2.38, -1.37, 1.66], ["Zn", -2.54, 1.47, 1.59], ["O", 0.82, -2.45, 2.32], ["O", 2.54, 0.52, 2.32], ["In", -2.57, -2.35, -1.24]], "0": [["O", -1.18, -0.75, 1.41], ["O", 1.39, 0.83, -1.22], ["Zn", 1.92, 1.11, 0.74], ["Zn", -2.42, 0.62, 0.61], ["Zn", -0.64, -2.46, 0.57], ["In", -0.78, -0.47, -2.45], ["O", -2.51, 0.56, -1.37], ["O", -0.72, -2.48, -1.38], ["O", 1.09, 2.73, 1.28], ["O", 2.92, -0.4, 1.28], ["O", 0.98, 0.55, 3.02], ["Ga", -0.7, -0.41, 3.21], ["Zn", -0.66, 3.39, 0.62], ["Zn", 2.63, -2.29, 0.68], ["In", 2.67, -0.41, -2.35], ["O", -2.33, 2.49, 1.23]]}}}, "notes": {"on all the methods": ["Charges from +4 to 0 were calculated, in a supercell of 63 atoms whose images lie 9.9 Å apart. There, at one mean-value k-point, away from Γ, VASP relaxed 177 defect structures with PBEsol, and then, with r²SCAN, the best at each charge that the defect held. A relaxation stops, often at its first step in the second functional, once it is predicted to gain under 4 meV more in the first or 8 meV in the second (16 after its first step), and that gain is counted. One that runs out of steps may have up to 50 meV left. The size correction (after Kumagai and Oba) uses a static permittivity of 9.4 to 13.0 by axis. Of the structures in PBEsol, 120 began from random places, at charges of +4, +3, +2, +1 and 0, and two of these came to no usable end. An earlier best structure at each such charge was also relaxed further in PBEsol, towards a tolerance of 0.2 meV. Where PBEsol left other forms near the best there, the lowest few were relaxed in r²SCAN too. Last, six in PBEsol began from the best structure of a nearby charge. That stage, with its finds carried to nearby charges, lowered the first supercell's own state by 0.29 eV at +3, 0.20 eV at +2 and 0.13 eV at 0.", "No charge more positive than +4 was calculated, though it may reach one, so a level may be missing, and the formation energy too high.", "Only its likeliest places and some random ones were calculated, so a lower one may have been missed.", "A guest that takes a host atom's site, and leaves that atom between the others, can count as this defect too, but the search often misses such forms. The values aren't compared with those of the two as separate defects, which may cost less.", "Only the nearest neighbours are listed, so longer bonds may be left out.", "Every value leaves out spin–orbit coupling, which in r²SCAN narrows the host's gap by 0.02 eV (1%). It is strong in the 5d shell of Pt, so any level or spin that involves that shell is less sure.", "The host was relaxed with its symmetry kept. On a coarser k-mesh that both codes took, VASP's gap with the supercell's PAW files differs from our DFT code's in HSE06 by −0.051 eV (−1.7%), and in DD-RSH-CAM by −0.065 eV (−1.5%). The conduction-band bottom is set by our DFT code's gap, so depths below it from VASP's cells would change by as much against VASP's own.", "DD-RSH-CAM's share of exact exchange comes from the electronic permittivity in r²SCAN, and wasn't made self-consistent. Fitted to the screening in the random-phase approximation on r²SCAN's bands, its inverse range is 1.45 Å⁻¹.", "The search can still miss a lower structure. In 91 settled defects of a random sample, twelve further random starting structures at each charge that they held lowered the least energy at some Fermi level by over 0.1 eV in 11, in r²SCAN's first supercell. The median of those falls was 0.4 eV (17% of the gap), and the largest 1.9 eV. Counting unstable charges too, 27 of 424 states fell by over 0.1 eV. This record's search had one more round than was tested there, and how often that still misses a structure wasn't measured.", "At a charge of +3, +2 and 0, the search's last stage replaced its earlier state, for a gain of under 0.5 eV. That earlier state could still be the lower in a larger supercell or a hybrid.", "To scale any error here, 0.1 eV is 3.3% of this crystal's gap in HSE06. The tests and other runs of ours that the methods' notes cite mostly used earlier builds of the programs."], "on r²SCAN": ["Aligned by the mean electrostatic potential, HSE06's valence-band top lies 0.96 eV below r²SCAN's, and its conduction-band bottom 0.32 eV above r²SCAN's, whose gap is 1.76 eV with the supercell's settings. Unless it is said below, a deep level stays put while those edges move, so its depth changes by that edge's shift.", "With r²SCAN, VASP also relaxed the states that are stable or nearly so in a larger supercell, of 175 atoms whose images lie 12.8 Å apart, and corrected them likewise. That changed their energies by −0.68 eV at +4, −0.15 eV at +3, −0.13 eV at +2, −0.05 eV at +1 and −0.22 eV at 0. The results include those changes, while the structures and the relaxation that follows a capture are the first cell's. Any other charge takes the change of the nearest one that was repeated. Counting from the valence-band top, the first cell alone gave (+4/+3) at 0.74 eV; (+3/+2) at 0.80 eV; (+2/0) at 2.19 eV. A still larger cell might move (+4/+2) and the formation energy by up to as much again, either way.", "The level (+4/+2) takes more than one electron at once (negative U), and there the charge +3 lies 0.22 eV higher. The level (+2/0) takes more than one electron at once (negative U), and there the charge +1 lies 0.24 eV higher.", "At a charge of +4, it has 6 O at 2.04 to 2.11 Å and 3 Zn at 2.48 Å. At a charge of +2, it has 4 O at 2.01 to 2.16 Å, and one In atom has moved 0.8 Å away from it. At a charge of 0, it has 2 O at 1.98 to 2.03 Å and 1 Zn at 2.34 Å, and one Zn atom has moved 1.1 Å away from it.", "At a charge of +4 the defect can capture an electron from the conduction-band bottom, which frees 1.76 eV. The atoms then rearrange, by 29.1 amu^½ Å in mass-weighted distance. An atom moves by 1.5 Å or more, even to the nearest copy of the final structure. Any error in HSE06's gap passes into these energies. This capture is at the level (+4/+3), 1.26 eV above the valence-band top and 1.76 eV below the conduction-band bottom. That isn't among the levels above, since the state at a charge of +3 misses being stable by 0.22 eV where it comes nearest. In that state, with one unpaired electron and 52% of the atoms' spin on one Pt, it has 4 O at 1.92 to 2.05 Å, and one Zn atom has moved 2.0 Å away from it. With the atoms held, the captured electron's level lies near its band as the supercell's own run has that, which needn't be at the edge from which these energies count. So it may be mixed with that band's states, which would weaken the forces, and the relaxation energy, the phonons' energy, the Huang–Rhys factor, the barrier and any emission aren't settled. One pair of parabolas doesn't describe so long a move, so the phonons' energy, the Huang–Rhys factor and the barrier can't be trusted. This isn't the light of a transition within Pt's own d or f shells, which wasn't calculated. In our tests of an earlier version of this method in GaN, emission peaks were 0.15 to 0.9 eV too low, or 4 to 26% of its gap. The guest has a host atom's site at a charge of +3 but not at +4, so the zero-phonon line and any relaxation energy include that rearrangement, which a capture may not bring about.", "Where Pt has a partly filled d or f shell, its levels are less sure, since r²SCAN misplaces such a shell. No run was made at a negative charge, since the search stops where PBEsol shows no level of the defect's own for more electrons, so such a state isn't ruled out.", "With the Fermi level less than 0.54 eV above the valence-band top its energy is below zero, so it would form until it had pushed the Fermi level back.", "The size correction reaches 4.2 eV in the first supercell, so the energy at a charge of +4 and +3 is less sure. HSE06 often makes so wide a gap too narrow, by a few tenths of an eV or, in the widest, by over 2 eV, so levels may lie further from one edge or both than is given, and one just inside the true gap may be missed. The edges' error also passes into the formation energies of charged states, and of those with a shallow or localised carrier.", "The chemical potentials rest on energies at 0 K in r²SCAN, by our DFT code, of the elements, the host and any competing phases, each relaxed within its symmetry and searched for lower magnetic states in small cells. Those phases were picked from lists of known and predicted crystals by earlier calculations and learned potentials' estimates, so one may have been missed. Unmeasured cells that seem to be only the host with a little of the guest weren't counted."], "on HSE06": ["Our DFT code then relaxed the perfect cell and five of the defect's structures in HSE06, on the same lattice. The perfect cell's atoms moved by up to 0.01 Å, which gained 0.02 eV, and the defect's structures were given the same moves beforehand. The valence-band top and the gap of 3.06 eV are HSE06's by our DFT code for the crystal's own cell, whose atoms were relaxed likewise, but on a k-mesh and with its symmetry kept. That widened the gap by 0.03 eV.", "At each structure's end our DFT code searched for a lower electronic state, with the net spin free. The atoms were held in that search, so it can miss a state that is lower only once they have moved. For the states that count it found none more than 0.03 eV lower.", "With r²SCAN, VASP also relaxed the states that are stable or nearly so in a larger supercell, of 175 atoms whose images lie 12.8 Å apart, and corrected them likewise. That changed their energies by −0.68 eV at +4, −0.15 eV at +3, −0.13 eV at +2, −0.05 eV at +1 and −0.22 eV at 0. HSE06 wasn't run in that cell, and its energies at those charges are given the same changes. A still larger cell might move a level by up to as much again, either way. Any other charge takes the change of the nearest one that was repeated.", "As the Fermi level rises through the gap, the defect's charge goes from +4 to +2, then 0. (+4/+2) lies 0.92 eV above the valence-band top and 2.14 eV below the conduction-band bottom. It takes more than one electron at once (negative U), and there the charge +3 lies 0.48 eV higher. (+2/0) lies 2.41 eV above the valence-band top and 0.64 eV below the conduction-band bottom. It takes more than one electron at once (negative U), and there the charge +1 lies 0.36 eV higher. No negative state was found to be stable in the gap.", "Counting from the valence-band top, the study from r²SCAN's energies, in HSE06's gap of 3.03 eV on r²SCAN's structure, has (+4/+2) at 1.04 eV; (+2/0) at 2.15 eV.", "At a charge of +4, it has 6 O at 2.00 to 2.09 Å. At a charge of +2, it has 4 O at 2.00 to 2.10 Å, and one In atom has moved 0.8 Å away from it. At a charge of 0, it has 2 O at 1.97 to 2.00 Å and 1 Zn at 2.34 Å, and one Zn atom has moved 1.1 Å away from it.", "The defect's own relaxation in HSE06 gained 0.11 eV at +4, 0.09 eV at +3, 0.07 eV at +2, 0.05 eV at +1 and 0.06 eV at 0.", "The following capture's numbers are only for information, and aren't settled, since one of its two states isn't counted as stable. At a charge of +4 the defect can capture an electron from the conduction-band bottom, which frees 1.65 eV. The atoms then rearrange, by 29.6 amu^½ Å in mass-weighted distance, and give 1.77 eV to phonons, which is more than that, so it gives off no light. Of that relaxation, 0.36 eV is the correction for the cell's size, mostly for the ions' polarisation beyond it. The motion and its forces are only those within the cell. An atom moves by 1.5 Å or more, even to the nearest copy of the final structure. By the forces that set off that motion, the phonons' mean energy is 38 meV, and so the Huang–Rhys factor is 46. The two states' parabolas cross 0.00 eV up, which is the classical barrier to capture without light. Any error in HSE06's gap passes into these energies. This capture is at the level (+4/+3), 1.40 eV above the valence-band top and 1.65 eV below the conduction-band bottom. That isn't among the levels above, since the state at a charge of +3 misses being stable by 0.48 eV where it comes nearest. In that state, with one unpaired electron and 57% of the atoms' spin on one Pt, it has 4 O at 1.90 to 2.03 Å, and one Zn atom has moved 2.0 Å away from it. The guest has a host atom's site at a charge of +3 but not at +4, so the zero-phonon line and any relaxation energy include that rearrangement, which a capture may not bring about.", "Where Pt has a partly filled d or f shell, its levels are less sure, since its starting structures and spins come from semilocal functionals, and a hybrid too can misplace such a shell. No run was made at a negative charge, since the search stops where PBEsol shows no level of the defect's own for more electrons, so such a state isn't ruled out.", "HSE06 often makes so wide a gap too narrow, by a few tenths of an eV or, in the widest, by over 2 eV, so levels may lie further from one edge or both than is given, and one just inside the true gap may be missed."], "on DD-RSH-CAM": ["Our DFT code then relaxed the perfect cell and five of the defect's structures in DD-RSH-CAM, on the same lattice. The perfect cell's atoms moved by up to 0.02 Å, which gained 0.06 eV, and the defect's structures were given the same moves beforehand. The valence-band top and the gap of 4.49 eV are DD-RSH-CAM's by our DFT code for the crystal's own cell, whose atoms were relaxed likewise, but on a k-mesh and with its symmetry kept. That widened the gap by 0.06 eV. DD-RSH-CAM's share of exact exchange falls from 100% at short range to 24% at long range, which is the inverse of the crystal's electronic permittivity, and is half way between at 0.3 Å.", "At each structure's end our DFT code searched for a lower electronic state, with the net spin free. The atoms were held in that search, so it can miss a state that is lower only once they have moved. For the states that count it found none more than 0.03 eV lower.", "With r²SCAN, VASP also relaxed the states that are stable or nearly so in a larger supercell, of 175 atoms whose images lie 12.8 Å apart, and corrected them likewise. That changed their energies by −0.68 eV at +4, −0.15 eV at +3, −0.13 eV at +2, −0.05 eV at +1 and −0.22 eV at 0. DD-RSH-CAM wasn't run in that cell, and its energies at those charges are given the same changes. A still larger cell might move a level by up to as much again, either way. Any other charge takes the change of the nearest one that was repeated.", "As the Fermi level rises through the gap, the defect's charge goes from +4 to +2, then 0. (+4/+2) lies 1.81 eV above the valence-band top and 2.67 eV below the conduction-band bottom. It takes more than one electron at once (negative U), and there the charge +3 lies 0.64 eV higher. (+2/0) lies 3.62 eV above the valence-band top and 0.87 eV below the conduction-band bottom. It takes more than one electron at once (negative U), and there the charge +1 lies 0.30 eV higher. No negative state was found to be stable in the gap.", "Counting from the valence-band top, the study from r²SCAN's energies, in HSE06's gap of 3.0 eV, has (+4/+2) at 1.04 eV; (+2/0) at 2.15 eV. That puts (+4/+2) 1.98 eV and (+2/0) 0.88 eV below HSE06's conduction-band bottom.", "At a charge of +4, it has 6 O at 1.98 to 2.08 Å. At a charge of +2, it has 4 O at 1.98 to 2.08 Å, and one In atom has moved 0.8 Å away from it. At a charge of 0, it has 2 O at 1.98 Å and 1 Zn at 2.33 Å, and one Zn atom has moved 1.1 Å away from it.", "The defect's own relaxation in DD-RSH-CAM gained 0.26 eV at +4, 0.18 eV at +3, 0.14 eV at +2, 0.08 eV at +1 and 0.10 eV at 0.", "The following capture's numbers are only for information, and aren't settled, since one of its two states isn't counted as stable. At a charge of 0 the defect can capture a hole from the valence-band top, which frees 3.32 eV. Its luminescence isn't settled, since in one parabola the forces would account for under half of the relaxation within the cell (as where a bond forms or breaks, or more rarely where one k-point sets the two states' unlike orientations apart in energy), so these numbers are only for information. The atoms then move, by 19.9 amu^½ Å in mass-weighted distance, and give 1.38 eV to phonons, so the emission peaks at 1.95 eV. Of that relaxation, 0.37 eV is the correction for the cell's size, mostly for the ions' polarisation beyond it. The motion and its forces are only those within the cell. By the forces that set off that motion, the phonons' mean energy is 46 meV, and so the Huang–Rhys factor is 30. That makes the band 0.59 eV wide at half its height in the cold, and 0.70 eV at 300 K. The two states' parabolas cross 0.69 eV up, which is the classical barrier to capture without light. Any error in DD-RSH-CAM's gap passes into these energies. The two charges' structures weren't found in matching places and orientations, and copies that are alike in the crystal can differ in energy in this supercell at its one k-point. So the final state was relaxed again from its copy nearest the initial structure, and ended 0.09 eV higher. The relaxation above is to the state as first found, and is unsure by at least that difference, which is 6% of it. This capture is at the level (+1/0), 3.32 eV above the valence-band top and 1.16 eV below the conduction-band bottom. That isn't among the levels above, since the state at a charge of +1 misses being stable by 0.30 eV where it comes nearest. In that state, with one unpaired electron and 60% of the atoms' spin on one Pt, it has 3 O at 2.02 to 2.31 Å.", "Where Pt has a partly filled d or f shell, its levels are less sure, since its starting structures and spins come from semilocal functionals, and a hybrid too can misplace such a shell. No run was made at a negative charge, since the search stops where PBEsol shows no level of the defect's own for more electrons, so such a state isn't ruled out.", "In our tests on oxides of Zn, Cd or main-group metals, DD-RSH-CAM's gap was usually wider than the measured one, in nine of them by 0.7 eV on average. So this gap may be too wide, and levels may lie nearer one edge or both than is given."]}, "run_times": ["HSE06 single point, with a search for lower states, in our DFT code, 2 runs (63 to 64 atoms): 171 to 502 s each on 8 vCPUs (AMD EPYC).", "HSE06 relaxation, with a search for lower states, in our DFT code, 5 runs (63 to 64 atoms): 124 to 1,276 s each on 8 vCPUs (AMD EPYC, Intel Xeon).", "HSE06 band edges of the host in our DFT code (7 atoms): 11 s on 16 vCPUs (AMD EPYC).", "HSE06 relaxation of the host's own cell in our DFT code (7 atoms): 36 s on 8 vCPUs (AMD EPYC).", "HSE06 band edges of the host in our DFT code (7 atoms): 19 s on 8 vCPUs (AMD EPYC).", "HSE06 relaxation, with a search for lower states, in our DFT code, 2 runs (64 atoms): 22 to 23 s each on one H200.", "DD-RSH-CAM single point, with a search for lower states, in our DFT code, 2 runs (63 to 64 atoms): 296 to 1,414 s each on 8 vCPUs (AMD EPYC, Intel Xeon).", "DD-RSH-CAM relaxation, with a search for lower states, in our DFT code, 5 runs (63 to 64 atoms): 214 to 3,084 s each on 8 vCPUs (AMD EPYC, Intel Xeon).", "DD-RSH-CAM band edges of the host in our DFT code (7 atoms): 19 s on 16 vCPUs (AMD EPYC).", "DD-RSH-CAM relaxation of the host's own cell in our DFT code (7 atoms): 60 s on 8 vCPUs (AMD EPYC).", "DD-RSH-CAM band edges of the host in our DFT code (7 atoms): 63 s on 8 vCPUs (Intel Xeon).", "DD-RSH-CAM relaxation, with a search for lower states, in our DFT code, 2 runs (64 atoms): 27 to 35 s each on one H200.", "HSE06 single point of a reference in our DFT code (1 atoms): 17 s on 8 vCPUs (AMD EPYC).", "r²SCAN single point, with a search for lower states, in our DFT code, 4 runs (63 to 64 atoms): 32 to 71 s each on 8 vCPUs (AMD EPYC).", "r²SCAN single point of a reference in our DFT code (1 atoms): 3 s on 8 vCPUs (AMD EPYC).", "G₀W₀ of the host in our DFT code (7 atoms): 41 s on 16 vCPUs (AMD EPYC).", "G₀W₀ of a doped supercell in our DFT code, 2 runs (64 atoms): 37 to 83 s each on 16 vCPUs (AMD EPYC)."]}